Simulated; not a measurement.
{"formula": "BP", "space_group": "F-43m", "property": "band gap's change with temperature", "method": {"name": "the non-adiabatic theory of Allen, Heine and Cardona, with r²SCAN's electrons and harmonic phonons from displaced atoms in a supercell, and a learned potential's thermal expansion", "program": "VASP 6.6.1, with our DFT code for the Born charges, the electronic permittivity and the expansion's effect on the gap; UPET 0.3.1 for the learned potentials; phonopy 4.13.0 to test the phonons; and our own scripts for the force constants, the longest polar waves, Fröhlich's estimate and the expansion", "known_error": "In our tests on tetrahedral group IV, III–V and II–VI semiconductors, 12 slopes near 300 K were typically 12% off measurement, mostly too gentle, and 15 zero-point shifts 40% off (most against the values in Miglio et al., arXiv:2011.12765), mostly too large in size, but other crystals may err far more: in LiH the method missed nearly all of the gap's measured fall from 0 to 300 K."}, "notes": ["Each shift, and each change of the cell, is from the static crystal, whose atoms are at rest. A band edge's shift is positive upward in energy. The edges' wave vectors are the ground state's, and a real or warm crystal may order its valleys otherwise. Excitons, spin–orbit coupling and the phonons' anharmonicity are left out.", "The thermal expansion is by the quasi-harmonic approximation to first order, in the learned potential PET-OMAD, on a structure that the potential relaxed and DFT didn't. Its strains are put on the cell that is given, and DFT gives their effect on the gap.", "Such potentials' expansions are typically 10 to 20% off measurement, and sometimes far more.", "The phonons were calculated in one supercell, of 54 atoms and with one wave vector for its electrons, and interpolated to a mesh of 38×38×38, with a correction for longer polar waves.", "Fröhlich's binding, αħω, is what the field of the polar phonons alone would give a carrier at its band edge, and is only for comparison. Its mass is the square of the mean of √m over directions and over the edge's bands, a polar phonon's energy from the edge.", "A band edge's k is in the reciprocal vectors of the cell that is given.", "The gap at 300 K is the ground state's gap plus the shift, so it has that gap's error.", "The remaining notes are on the crystal's structure and ground state.", "The gap in r²SCAN is typically 20 to 30% too narrow, by our tests."], "values": {"slope_at_300_K_meV_per_K": -0.12, "zero_point_shift_meV": -97, "shift_at_300_K_meV": -114, "change_from_0_to_300_K_meV": -17, "band_gap_at_300_K_in_r²SCAN_eV": 1.3, "by_vibrations_at_a_fixed_lattice": {"slope_at_300_K_meV_per_K": -0.14, "zero_point_shift_meV": -109, "shift_at_300_K_meV": -127}, "by_thermal_expansion": {"slope_at_300_K_meV_per_K": 0.01, "zero_point_shift_meV": 12, "shift_at_300_K_meV": 14}, "valence_edge_at_a_fixed_lattice": {"at": "Γ", "slope_at_300_K_meV_per_K": 0.07, "zero_point_shift_meV": 61, "shift_at_300_K_meV": 71}, "conduction_edge_at_a_fixed_lattice": {"at": "a point near k = (0.83, 0, 0)", "slope_at_300_K_meV_per_K": -0.07, "zero_point_shift_meV": -48, "shift_at_300_K_meV": -57}, "frohlich_coupling": {"hole": 0.008, "electron": 0.0076}, "frohlich_binding_meV": {"hole": 1, "electron": 1}, "frohlich_mass_m_e": {"hole": 0.41, "electron": 0.36}, "mean_electronic_permittivity": 8.7, "mean_static_permittivity": 8.8, "mean_polar_phonon_meV": 102, "mean_phonon_meV": 68, "rms_displacement_along_one_axis_pm": {"B": {"0 K": 5.1, "300 K": 6.0}, "P": {"0 K": 3.9, "300 K": 5.2}}, "volume_change_in_a_learned_potential_percent": {"0 K": 0.86, "300 K": 0.96}}, "measured": ["The measured band gap is 2 eV, at 300 K, taken here to be of the form with space group F-43m (quoted by Camargo-Martínez and Baquero, arXiv:1206.3780, 2012).", "A measured gap includes the effects of vibrations and of spin–orbit coupling, which usually narrow it, and an optical one is lower again by the exciton's binding. Where the gap is indirect, a value that isn't said to be direct or indirect may be the lowest direct gap.", "Measured: band gap 2.0 eV (zinc blende).", "Measured: band gap 2.2 eV (powder, optical spectroscopy).", "Measured: electronic permittivity 8.2 (zinc-blende).", "Measured: electronic permittivity 8.6 (zincblende).", "Measured: static permittivity 11.", "Measured: static permittivity 11 (zincblende, 300 K)."], "structure": {"cell": {"a": 4.537}, "sites": [["B", "4a", 0, 0, 0], ["P", "4c", 0.25, 0.25, 0.25]], "relaxed_in": "r²SCAN", "starting_structure": "a measured one from the Crystallography Open Database"}, "ground_state": {"method": "r²SCAN", "program": "our DFT code", "energy_above_hull_meV_per_atom": 0, "band_gap_eV": 1.41, "magnetic_order": "none"}, "notes_on_the_results": {"notes": ["A second learned potential, PET-MAD, gives its own expansion, likewise of a structure that it relaxed, which moves the gap by +12 meV at 0 K and +13 meV at 300 K, with a slope of +0.012 meV/K.", "Halving that mesh moves the shifts at 0 and 300 K by 0 and 0 meV, and the slope by 0.00 meV/K.", "In VASP's runs for the vibrations, the gap between the wave vectors of the ground state's edges is 1.44 eV before any shift."]}, "run_times": {"this_property": ["Our DFT code, r²SCAN single point, 8 runs (2 atoms): from 1 s (7×7×7 k-mesh) to 1 s (12×12×12 k-mesh) on 4 vCPUs (Intel Xeon), summing to 8 s.", "Our DFT code, r²SCAN DFPT permittivity and Born charges with their ground state (2 atoms, 7×7×7 k-mesh, 8×8×8 k-mesh for the field's response in a reduced basis): 7 s on 4 vCPUs (Intel Xeon).", "The learned potential PET-OMAD, relaxation, and quasi-harmonic phonons in supercells (2-atom unit cell): 21 s on 4 vCPUs (AMD EPYC).", "Our DFT code, r²SCAN single point with band energies, 8 runs (2 atoms, 7×7×7 k-mesh): from 1 s (bands at 48 k-points) to 1 s (bands at 7 k-points) on 4 vCPUs (Intel Xeon), summing to 8 s.", "The learned potential PET-MAD, relaxation, and quasi-harmonic phonons in supercells (2-atom unit cell): 30 s on 4 vCPUs (AMD EPYC)."]}}